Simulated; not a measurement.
{"formula": "AgBSe2", "space_group": "P2_1", "property": "refractive index and optical absorption", "method": {"name": "r²SCAN by independent particles, moved to HSE06's gap, without excitons, local fields, phonons or spin–orbit coupling", "program": "dft", "known_error": "In our tests on 54 crystals with direct gaps over 1.2 eV, it missed the refractive index measured below the gap by 3% on average, while Abbe numbers were about a quarter too high, and absorption near the edge was often only half the measured."}, "notes": ["The onsets share the error of HSE06's gap. In our tests on 80 compounds of Cu or Ag, HSE06 missed the measured gap by 0.35 eV on average, and was usually too narrow.", "Coordinates of k are in the reciprocal axes of the conventional cell.", "The remaining notes are on the crystal's structure and ground state.", "r²SCAN puts Cu's and Ag's filled d levels too high, so such a compound's gap is typically 0.6 to 1.1 eV too narrow, and can close."], "caution": "The crystal's structure or ground state is in some doubt; see the notes after the results.", "structure": {"cell": {"a": 4.465, "b": 5.933, "c": 6.9, "beta": 97.69}, "sites": [["Ag", "2a", 0.0804, 0, 0.4736], ["B", "2a", 0.1028, 0.5168, 0.1059], ["Se", "2a", 0.1504, 0.1806, 0.1015], ["Se", "2a", 0.3415, 0.6429, 0.3357]], "relaxed_in": "r²SCAN", "starting_structure": "a calculated one from the Alexandria database"}, "values": {"refractive_index_at_long_wavelengths": 2.59, "electronic_permittivity": 6.72, "refractive_index_at_589_nm": 3.08, "refractive_index_at_589_nm_by_polarisation": {"at 5° from a": 2.46, "along b": 3.33, "nearly perpendicular to the ab plane": 3.37}, "birefringence_at_long_wavelengths": 0.459, "birefringence_at_589_nm": 0.908, "abbe_number": null, "onset_of_direct_absorption_at_1_per_μm_eV": 1.98, "onset_above_band_gap_eV": 0.46, "onset_of_direct_absorption_at_10_per_μm_eV": 2.5, "direct_absorption_at_589_nm_per_μm": 7.5, "efficiency_of_an_ideal_solar_cell_0.5_μm_thick_by_direct_absorption_percent": 16.6}, "ground_state": {"method": "r²SCAN", "program": "dft", "energy_above_hull_meV_per_atom": 87, "magnetic_order": "none"}, "notes_on_the_results": {"notes": ["Every transition is moved up by 0.52 eV, which makes the least direct gap 1.98 eV, as in HSE06. The band gap in HSE06 is 1.52 eV, and without phonons nothing is absorbed between the two.", "The transition across r²SCAN's least direct gap, at the zone-boundary point k = (0, 0, 0.5), is weak: its Kane energy 2|p|²/m is 0.82 eV, as a mean over polarisations. The first transition at that point whose mean Kane energy is 1 eV or more lies 1.30 eV higher.", "Some polarisation reaches 1 per μm at 1.98 eV, and at 2.08 eV all of them do, a spread of 0.09 eV. The first polarisation lies at 41° from a and the last at 39° from a, 79° apart.", "Up to 9 eV, the mean ε₂, smoothed by 0.1 eV, has peaks of 6.2 at 4.0 eV, 6.7 at 6.7 eV and 5.6 at 8.5 eV.", "Light of 589 nm lies above the direct gap, so the index there is the real part of a complex one, which we haven't tested and which can change fast with the wavelength. The mean index doesn't rise from 656 nm to 486, where it is 2.95 and 2.95, so it has no Abbe number.", "Sunlight (AM1.5G) offers 28.2 mA/cm² above the band gap of 1.52 eV, of which a film 500 nm thick on a mirror, with no reflection at its front, absorbs 14.9 by direct transitions. With only the radiative loss of a perfect absorber with that gap, a film's efficiency would be 16.6%. With so indirect a gap a real film also absorbs with a phonon's help, as silicon does, and could be far more efficient.", "The remaining notes are on the crystal's structure and ground state.", "Another structure of this formula, one built by analogy with a form of CuBSe₂, in space group I-42d, lies 34 meV per atom below the crystal."]}, "run_times": {"this_property": ["HSE06 single point with band energies (8 atoms, 90 k-points, bands at 6 k-points): 24 s on 16 vCPUs (AMD EPYC).", "r²SCAN single point with independent-particle optics (8 atoms, 90 k-points, 45-point k-mesh for the optics, 89 bands, k·p interpolation between the k-points): 48 s on 4 vCPUs (Intel Xeon).", "r²SCAN single point with independent-particle optics (8 atoms, 90 k-points, 1 k-point for the optics, 13 empty bands): 13 s on 4 vCPUs (AMD EPYC).", "Together these used 10 vCPU-minutes."]}}